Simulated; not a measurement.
{"step": "cyclo[C(CH3)(SiCl3)CHCHCHCH]* → cyclo[C(CH3)(SiCl2)CHCHCHCH]* + Cl*", "face": "ScSi(010)", "about": "Part of a network of reactions for the thermal atomic layer deposition of ScSi on itself. The slab was cut from the crystal at rev-vdW-DF2's lattice (a = 3.975, b = 9.870, c = 3.658 Å), and is 7.6 Å thick, with its lowest 50% of atoms held and Sc and Si outermost. In rev-vdW-DF2 it had the lowest surface energy of 26 endings of 9 low-index faces that aren't polar, each in its smallest cell, at chemical potentials midway between those of the film's equilibria with its two neighbouring solids. In rev-vdW-DF2's tests of this slab with Cl, CO and an adatom, a finer k-mesh than the energies' moved an energy of adsorption by up to 0.01 eV (0.6%), a wider cell (where the site was the same) by 0.007 eV (0.3%), and more held layers by 0.02 eV (1.1%), where the percentages are of those energies' mean size. Its low work function can bring the program's warning of density in the vacuum, but 7.5 Å more vacuum moved the energies of HN(CH₃)₂, CH₃ and Br by at most 0.001 eV (0.1% of their binding).", "method": "Plane-wave PAW DFT in our DFT code. rev-vdW-DF2 made the structures and vibrations, from starts that learned potentials proposed, and r²SCAN+rVV10, optB88-vdW and RPBE are single points on those structures. optB88-vdW is close kin to rev-vdW-DF2, so their agreement shows little, and RPBE has no dispersion, so it binds large fragments too weakly. A star marks what is adsorbed. Each fragment is alone in its cell on a clean face, where a film that grows is crowded and rough. Energies are electronic, with no zero-point energy unless they say so. The slab is Sc44Si44, with its lowest 44 atoms held, in a cell of 1.60 nm² by 25 Å, with a dipole correction. Its k-mesh is 2×2 shifted for structures and 2×2 shifted for energies, which are extrapolated from a Gaussian smearing of 0.2 eV. Each energy had a search for lower electronic states. rev-vdW-DF2's also tested for a magnet, and the other methods have spin only where it found one. Wavenumbers are with the slab held still, so by the reduced mass the stretch of a bond to one of its atoms is too low, by up to about half where that atom is much the lighter. Reactants and products are each at their lowest found, and apart, from runs that aren't among those timed here. For a metal complex that any cycle doses, a whole silane, H2, O2, O3 and N2O, that is only among the forms in which it lands from the gas. Free molecules and solids were relaxed in rev-vdW-DF2 too, in cells and meshes of their own, and each method has one cutoff for them and the slab. Atoms count as bonded within 1.22 times the sum of their covalent radii plus 0.1 Å, and hollows of different stacking aren't told apart.", "search": "The learned potential PET-MAD began 18 scans and 40 guesses with the bonds half made, and refined the lowest, which it also tried at 24 other places. Another learned potential climbed from 32 copies of the lowest tops. DFT tried 3 of the lowest paths, and a lower one may exist. Moves between sites and conformers are taken to be faster than the step. One calculator jumped between all these structures, which is the likely cause of any warning on its trajectory's energy.", "known_errors": ["Against 15 barriers of small molecules on Ru, Rh, Ir and NiAl, derived from measurements (three are those of functionals that match molecular beams, one of them RPBE), the mean absolute error was 0.41 eV (46% of the mean size) in rev-vdW-DF2, 0.50 (55%) in r²SCAN+rVV10, 0.35 (39%) in optB88-vdW and 0.16 (18%) in RPBE. On average rev-vdW-DF2 put the 7 from the gas 0.56 eV (77%) too low, the 5 splittings on the surface 0.29 eV (31%) too low and the 3 recombinations 0.28 eV (22%) too high. In rev-vdW-DF2, 29 differences between them of over 0.2 eV (0.87 on average) were 58% off, and 86% had the right sign. So rev-vdW-DF2 missed our pass mark (0.2 eV and 25%, with differences under 50% off and 85% right in sign). RPBE met it. Trends between faces are barely tested. No measured case had a halogen, a precursor or a large ligand, or was on Mo or a silicide.", "A random 162 steps were searched again on PET-MAD alone, about three times as hard and from another seed. In rev-vdW-DF2 its top was over 0.1 eV lower (about 14% of a typical barrier) in 24, and that much higher in 11. Only 10 of the lower ones were converged saddles that lead to the products, and those were at most 0.5 eV lower.", "As a test of the program alone, VASP made r²SCAN+rVV10 single points on the same structures for 1099 steps of smaller fragments without spin. Its barriers differed from our DFT code's by a mean 0.004 eV (0.6% of their mean size), and by at most 0.03."], "outcome": "On the lowest proposed path DFT found no saddle, and its start relaxed straight to the products. The top is no stationary point: DFT relaxed it with its reacting coordinates held where PET-MAD's path was highest, and with springs on any other bond within the adsorbate that was about to part. Its distances from the slab were held too, as a first relaxation slid away from that point or was otherwise unsound.", "reaction_energy_eV": {"rev-vdW-DF2": -2.63, "r²SCAN+rVV10": -2.66, "optB88-vdW": -2.71, "RPBE": -2.72, "range": "0.09 eV, 3% of their mean size (0.08 eV without RPBE)", "signs": "agree"}, "in_rev-vdW-DF2": {"apart": {"cyclo[C(CH3)(SiCl3)CHCHCHCH]*": "Cl to 1 Sc (×2); C to 1 Sc (×3); C to 2 Sc", "cyclo[C(CH3)(SiCl2)CHCHCHCH]*": "Si to 2 Sc; Cl to 1 Sc; C to 1 Sc (×2)", "Cl*": "Cl to 2 Sc"}, "along_the_path": {"top": {"eV_against_the_top_on_the_structures_mesh": 0.0, "parting_Si6–Cl8_Å": 2.26, "bonded": "Cl to 1 Sc (×2); C to 2 Sc; H to 1 Sc (×2); C to 1 Sc"}, "after": {"eV_against_the_top_on_the_structures_mesh": -1.75, "parting_Si6–Cl8_Å": 3.57, "bonded": "Si to 1 Sc; Cl to 2 Sc; Cl to 1 Sc; C to 1 Sc (×2); H to 1 Sc"}}, "at_the_top": {"bonds_to_the_slab_Å": {"Cl8–Sc(s)": [2.53], "Cl9–Sc(s)": [2.56], "C10–Sc(s)": [2.43, 2.69], "H11–Sc(s)": [2.23], "C12–Sc(s)": [2.28], "H13–Sc(s)": [2.18]}, "own_bonds_Å": {"C1–C5": 1.51, "C5–Si6": 2.31, "Si6–Cl7": 2.15, "Si6–Cl8": 2.26, "Si6–Cl9": 2.46, "C5–C10": 1.49, "C10–C12": 1.47, "C12–C14": 1.42, "C5–C16": 1.44, "C14–C16": 1.4}, "bader_charge_e": -1.6, "bader_charges_e": {"C1": 0.01, "C5": -0.15, "Si6": 1.43, "Cl7": -0.73, "Cl8": -0.74, "Cl9": -0.7, "C10": -0.35, "C12": -0.29, "C14": -0.04, "C16": -0.05}, "work_function_eV": {"clean": 2.94, "with_it": 3.9}, "d_band_centre_of_the_bonded_atoms_when_clean_eV": 1.38, "largest_move_of_a_slab_atom_Å": 0.39, "wavenumbers_cm-1": "75i 51i 35 46 66 69 94 102 121 135 141 166 197 210 214 229 263 294 330 354 422 547 565 611 730 762 817 826 859 883 938 976 996 1046 1087 1112 1201 1227 1315 1359 1400 1409 1431 1445 2696 2810 2904 2954 3005 3107 3151", "structure_Å": "C1 0.00 0.00 3.65; H2 -0.68 0.06 2.78; H3 -0.51 0.45 4.51; H4 0.16 -1.07 3.88; C5 1.34 0.66 3.36; Si6 0.58 2.81 3.05; Cl7 0.21 3.33 5.10; Cl8 -1.63 2.91 2.60; Cl9 1.09 5.17 2.58; C10 2.08 0.34 2.12; H11 2.05 -0.76 1.88; C12 3.44 0.83 2.40; H13 4.34 0.46 1.87; C14 3.52 1.22 3.76; H15 4.42 1.60 4.25; C16 2.28 1.06 4.37; H17 2.03 1.32 5.39; Sc(s) -1.64 2.96 0.07; Sc(s) 1.34 5.16 0.02; Sc(s) 3.51 1.74 0.32; Sc(s) 0.83 -0.20 0.10"}}, "notes": ["cyclo[C(CH3)(SiCl3)CHCHCHCH]* is taken as it lands from the gas, with no full bond from its Si to the slab. A form with one may be much lower, and may be the one in which it lands on another face.", "Whatever has over nine atoms other than H is in a wider cell than the rest. Each energy is taken against its own cell's clean slab.", "In RPBE the reactant lies above the free molecule at this structure, so that method's rates here mean little.", "In rev-vdW-DF2, r²SCAN+rVV10, optB88-vdW, RPBE the top lies below the reactants or the products, so the barrier is at least the rise to the higher of those."], "run_times": ["a search for a fragment's poses with the learned potential PET-MAD (105 atoms): 1,480 s on 16 vCPUs (Intel Xeon).", "a search for a step's saddles with the learned potential PET-MAD (105 atoms): 1,741 s on 16 vCPUs (AMD EPYC).", "rev-vdW-DF2 search for a saddle and its ends in our DFT code, with the learned potential PET-MAD choosing the steps, 2 runs (105 atoms): 1,462 to 3,708 s each on 16 vCPUs (AMD EPYC).", "rev-vdW-DF2 relaxation of a slab in our DFT code (88 atoms): 95 s on 16 vCPUs (Intel Xeon).", "rev-vdW-DF2 single point on a slab in our DFT code, with a search for lower electronic states, 3 runs (88 to 105 atoms): 84 to 279 s each on 16 vCPUs (AMD EPYC, Intel Xeon).", "r²SCAN+rVV10 single point on a slab in our DFT code, with a search for lower electronic states, 2 runs (88 to 105 atoms): 126 to 499 s each on 16 vCPUs (AMD EPYC, Intel Xeon).", "optB88-vdW single point on a slab in our DFT code, with a search for lower electronic states, 2 runs (88 to 105 atoms): 38 to 48 s each on 16 vCPUs (AMD EPYC, Intel Xeon).", "RPBE single point on a slab in our DFT code, with a search for lower electronic states, 2 runs (88 to 105 atoms): 28 to 42 s each on 16 vCPUs (AMD EPYC).", "searches for saddles and their ends with a learned potential, and not DFT (105 atoms): 26 s on one shared H100.", "rev-vdW-DF2 relaxation of a held top in our DFT code, with the learned potential PET-MAD choosing the steps, 2 runs (105 atoms): 66 to 141 s each on 16 vCPUs (AMD EPYC).", "rev-vdW-DF2 force constants of an adsorbate by finite differences in our DFT code, 3 runs (105 atoms): 657 to 1,012 s each on 16 vCPUs (AMD EPYC)."]}